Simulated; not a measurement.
{"formula": "InO", "space_group": "I4/mmm", "property": "vacancy", "of": {"defect": "O vacancy", "charge": 0}, "method": {"name": "r²SCAN supercell, relaxed in a fixed cell", "program": "dft", "known_error": "In 25 pure metals the vacancy's energy was 0.3 eV from the measured one on average and up to 1.1 eV off, and O's in twelve oxides 0.8 eV and up to 1.9; no alloy or metallic compound was checked, and of magnetic compounds only two oxides, whose O vacancies were 0.3 and 0.9 eV too high."}, "notes": ["It is in a supercell of 64 atoms that repeats every 11.1 Å.", "In the compound the chemical potential of O is at most its element's, and wherever it is lower, the vacancy costs less by as much.", "Only the neutral defect was calculated, though in a crystal with a gap a charged one may cost less.", "The remaining notes are on the crystal's structure and ground state.", "The gap of an oxide of Zn, Cd, In or tetravalent Sn in r²SCAN is often half the real one."], "caution": "Some of these results are doubtful; see the notes after them.", "values": {"formation_energy_with_its_atom_put_in_its_element_eV": 4.39, "the_same_with_no_atom_moved_eV": 4.43, "element_as": "O₂ molecules", "change_of_net_moment_muB": 0.0}, "structure": {"cell": {"a": 3.914, "c": 9.507}, "sites": [["In", "4e", 0, 0, 0.1458], ["O", "4d", 0, 0.5, 0.25]], "relaxed_in": "r²SCAN", "starting_structure": "a calculated one from the Alexandria database"}, "ground_state": {"method": "r²SCAN", "program": "dft", "energy_above_hull_meV_per_atom": 0, "magnetic_order": "none"}, "notes_on_the_results": {"notes": ["The energy with no atom moved is rough, since it adds the gain by relaxing as found on the relaxation's coarser k-points.", "Relaxing moves the nearest atoms: 4 In by 0.05 Å inwards.", "The crystal's gap in r²SCAN is 1.07 eV, and the vacancy leaves 2.0 electrons in it, about 0.7 eV above the valence band (from 0.2 to 0.8 eV in this cell).", "The final run's finer k-points raised the vacancy's energy by 0.08 eV, which is included. A learned potential (PET-OMat) gave DFT its first guess, and found no other low minimum by pushing the atoms around this vacancy."]}, "run_times": {"this_property": ["The learned potential PET-OMat, relaxations of a supercell with a vacancy (63 atoms, 1 defect position): 37 s on 16 vCPUs (AMD EPYC).", "r²SCAN relaxation in a fixed cell, 2 runs (9 k-points, 4 steps): 19 s (64 atoms) and 20 s (63 atoms) on 16 vCPUs (AMD EPYC).", "r²SCAN single point, 3 runs (63 atoms): from 15 s (16 k-points) to 24 s (9 k-points, spin-polarised) on 16 vCPUs (AMD EPYC), summing to 59 s.", "r²SCAN single point, 3 runs: from 4 s (4 atoms, 256 k-points) to 33 s (63 atoms, 9 k-points) on 4 vCPUs (AMD EPYC), summing to 41 s.", "Together these used 39 vCPU-minutes.", "Its runs, timed or not, include those on the perfect crystal, but not any shared ones behind its element's energy."]}}